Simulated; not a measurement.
{"formula": "PbTiO3", "space_group": "C2/m", "property": "band gap under pressure", "method": {"name": "r²SCAN+rVV10, from cells of slightly less and more volume with the shape and atoms relaxed, at 0 K", "program": "dft", "known_error": "In our tests of r²SCAN on nine mostly stiff crystals without moments, the gap's dE/d ln V was on average 1.0 eV from the measured one and its dE/dP 7 meV per GPa, though a soft crystal's error per GPa can be many times that."}, "notes": ["Its molecules, chains or layers are only weakly bound to one another, so the modulus, and any slope per GPa, is rough.", "The slopes leave out spin–orbit coupling, which can change them.", "The remaining notes are on the crystal's structure and ground state.", "The gap in r²SCAN+rVV10 is typically 20 to 30% too narrow, by our tests."], "caution": "Some of these results are doubtful; see the notes after them.", "structure": {"cell": {"a": 10.094, "b": 3.822, "c": 7.17, "beta": 98.97}, "sites": [["Pb", "4i", 0.1122, 0, 0.3585], ["Ti", "4i", 0.3642, 0, 0.0884], ["O", "4i", 0.1664, 0, 0.9621], ["O", "4i", 0.3317, 0, 0.3319], ["O", "4i", 0.4427, 0, 0.8319]], "relaxed_in": "r²SCAN+rVV10", "starting_structure": "a calculated one from the Alexandria database"}, "values": {"gap_slope_with_pressure_meV_per_GPa": null, "gap_slope_with_log_volume_eV": null, "least_direct_gap_slope_with_log_volume_eV": null, "hydrostatic_bulk_modulus_GPa": 76.9}, "measured": ["Measured on PbTiO3 (tetragonal perovskite, P4mm): bulk modulus 88 GPa (single crystal, Brillouin light scattering).", "Measured on PbTiO3 (P4mm): bulk modulus 81.56 GPa."], "ground_state": {"method": "r²SCAN+rVV10", "program": "dft", "energy_above_hull_meV_per_atom": 66, "band_gap_eV": 2.7, "band_gap_with_spin_orbit_eV": 2.6, "magnetic_order": "none"}, "notes_on_the_results": {"notes": ["With 2% less and more volume (steps of 0.02 in ln V), and the shape and atoms relaxed, the pressure changes by +1.73 and −1.34 GPa, which is a bulk modulus of 76.9 GPa. Each 1% of volume changes a by 0.19%, b by 0.01% and c by 0.78%, and the angles too.", "The r²SCAN+rVV10 gap changes by −102 meV when squeezed and by +88 meV when stretched. Those make no single slope. The squeezed side alone gives a dE/d ln V of 5.11 eV and the stretched side 4.39, and neither counts as a result.", "The least direct gap changes by −75 meV when squeezed and by +39 meV when stretched. Those make no single slope. The squeezed side alone gives a dE/d ln V of 3.74 eV and the stretched side 1.96, and neither counts as a result.", "The remaining notes are on the crystal's structure and ground state.", "The crystal lies 66 meV per atom above another structure of this formula, a measured one (COD 2107521) in space group P4mm."]}, "run_times": {"this_property": ["r²SCAN+rVV10 relaxation in a fixed cell, 9 runs (10 atoms, 300 k-points): from 5 s (3 steps) to 22 s (6 steps) on 16 vCPUs, summing to 2.0 min.", "r²SCAN+rVV10 single point with band energies, 3 runs (10 atoms, 72 k-points): from 7 s to 15 s (both of those: bands at 81 k-points) on 4 vCPUs (AMD EPYC), summing to 30 s.", "Together these used 35 vCPU-minutes."]}}